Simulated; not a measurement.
{"formula": "Zr2Au3Al2", "space_group": "C2/m", "property": "orbital make-up of the electronic states", "method": {"name": "r²SCAN, with Löwdin's projections of the states", "program": "our DFT code", "known_error": "In our tests on 61 crystals, our DFT code and VASP agreed within 0.05 eV on a centre and 1 point on a share nine times in ten, but another choice of orbitals often changes a share by 10 to 60% of itself, and typically moves a centre by 0.1 eV, or by 0.3 for an early metal's d and 0.7 for a metal's p."}, "notes": ["Our DFT code projects the states on free atoms' orbitals, made orthogonal by Löwdin's method, and our own script averages over energy, so counts and shares are approximate.", "A shell's centre is the mean energy of the middle 80% of its filled states, over all its element's atoms, and its marks are the means around their 10% and 90% points. Its count includes its share of the bonds, so a formally empty shell has one too.", "Energies are from the Fermi level, and states are counted down to −12 eV, or −17 for Zr 4d and Al 3p. A shell may have gaps between its marks, so its centre is a mean and needn't be a level. Weight in a distant band can pull a mark far out, and the centre too.", "Densities of states are of both spins, and are converged to about 5%, except beside narrow peaks and in dips. Those at the Fermi level are averaged over about 0.1 eV, so beside a steep edge they take in its tail.", "The rest of the states lies in shells that aren't named, such as most elements' outer s, or in no orbital, as between the atoms. Most metals' empty p shells aren't projected on, so their neighbours' counts and shares take in part of that weight.", "These states are calculated without spin–orbit coupling, which would split Au 5d."], "structure": {"cell": {"a": 10.065, "b": 3.994, "c": 6.953, "beta": 114.57}, "sites": [["Zr", "4i", 0.3509, 0, 0.2094], ["Au", "2a", 0, 0, 0], ["Au", "4i", 0.1203, 0, 0.445], ["Al", "4i", 0.3553, 0, 0.7898]], "relaxed_in": "r²SCAN", "starting_structure": "a calculated one from the Alexandria database"}, "values": {"filled_shells": {"Zr 4d": {"electrons_per_atom": 3.1, "centre_eV": -2.04, "lower_mark_eV": -6.1, "upper_mark_eV": -0.4}, "Au 5d": {"electrons_per_atom": 9.6, "centre_eV": -5.58, "lower_mark_eV": -7.0, "upper_mark_eV": -3.8}, "Al 3p": {"electrons_per_atom": 2.6, "centre_eV": -3.55, "lower_mark_eV": -7.5, "upper_mark_eV": -0.7}}, "states_at_the_fermi_level_per_eV_per_atom": 0.37, "mean_states_per_eV_per_atom_in_ranges_from_the_fermi_level": {"−1.5 to 0 eV": 0.57, "−0.3 to 0 eV": 0.41, "0 to 0.3 eV": 0.41, "0 to 1.5 eV": 0.56}, "shares_at_the_fermi_level_percent": {"Zr 4d": 64, "Al 3p": 15, "Au 5d": 9, "the rest": 12}, "states_at_the_fermi_level_per_eV_per_atom_of_its_element": {"Zr 4d": 0.82, "Au 5d": 0.074, "Al 3p": 0.2}}, "ground_state": {"method": "r²SCAN", "program": "our DFT code", "energy_above_hull_meV_per_atom": 69, "magnetic_order": "none"}, "notes_on_the_results": {"notes": ["Within 1.5 eV of the Fermi level the density of states, per eV and atom and averaged over about 0.1 eV, is highest (0.79) at −1.15 eV. It stays above half of that from −2.43 to −0.08 eV, which reaches beyond those 1.5 eV. Within 1.5 eV of the Fermi level it is lowest (0.36) at +0.05 eV."]}, "run_times": {"this_property": ["Our DFT code, r²SCAN single point with density of states (7 atoms, 600 k-points, 3,564-point k-mesh for the density of states): 30 s on 16 vCPUs (AMD EPYC)."]}}